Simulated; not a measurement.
{"formula": "LaIr2", "space_group": "Fd-3m", "property": "surface energy and work function", "of": {"face": "(1 1 1)", "termination": "half a plane of Ir, with La at 0.56 Å beneath it as cut"}, "method": {"name": "r²SCAN on a slab", "program": "dft", "known_error": "In our r²SCAN tests, work functions were 0.2 eV too low on average and up to 0.7 (37 faces of 16 crystals), and five elements' mean surface energies within 21% of measurement; compounds' are untested."}, "notes": ["The surface stress is rough: in our test on one face of a metal, it went from 0.8 to 1.9 N/m with the mesh and the thickness.", "The cut leaves half of one plane on each side, and a face that ends in a whole plane can have very different values.", "The cut breaks 35.0 La–Ir (3.19 Å), 11.7 Ir–Ir (2.72 Å) and 11.7 La–La (3.34 Å) bonds per nm², for the two new faces together.", "The slab is bare and stoichiometric. A learned potential (PET-OMat) chose its cut and starting positions, from which r²SCAN relaxed it. A reconstruction may have been missed, and no other thickness was tried.", "The values leave out spin–orbit coupling."], "caution": "The crystal's structure or ground state is in some doubt; see the notes after the results.", "values": {"surface_energy_J_per_m2": 1.75, "work_function_eV": 2.83, "tensile_surface_stress_averaged_over_directions_N_per_m": 3.7, "outer_atoms_move_out_from_slab_middle_A": {"Ir": -0.17}}, "structure": {"origin_choice": 2, "cell": {"a": 7.702}, "sites": [["La", "8a", 0.125, 0.125, 0.125], ["Ir", "16d", 0.5, 0.5, 0.5]], "relaxed_in": "r²SCAN", "starting_structure": "a measured one from the Crystallography Open Database", "slab": {"atoms": 36, "thickness_A": 13.3, "surface_cell": {"a": 5.45, "b": 9.43, "gamma": 90.0}}}, "ground_state": {"method": "r²SCAN", "program": "dft", "energy_above_hull_meV_per_atom": 0, "magnetic_order": "none"}, "notes_on_the_results": {"notes": ["Another cut of this face gives 1.78 J/m², as the mean of its two sides.", "The remaining notes are on the crystal's structure and ground state.", "Spin–orbit coupling takes the ground state's density of states at the Fermi level from 0.31 to 0.56 per eV per atom. So large a change may come from a sharp peak, and is then unreliable."]}, "run_times": {"this_property": ["The learned potential PET-OMat, first guess at the structure, which DFT may not use (6 atoms): 8 s on 4 vCPUs (AMD EPYC).", "The learned potential PET-OMat, screening and relaxations of candidate slabs, 3 runs (at most 112 atoms): from 37 s (1 face) to 2.1 min (7 faces) on 16 vCPUs (AMD EPYC), summing to 3.4 min.", "r²SCAN relaxation in a fixed cell, 7 runs (cell with vacuum): from 26 s (18 atoms, 49 k-points, 5 steps) to 1.7 min (48 atoms, 25 k-points, 6 steps) on 16 vCPUs (AMD EPYC), summing to 8.0 min.", "r²SCAN single point, 10 runs: from 17 s (18 atoms, 100 k-points, cell with vacuum) to 1.8 min (30 atoms, 80 k-points, cell with vacuum) on 16 vCPUs (AMD EPYC), summing to 9.4 min.", "r²SCAN single point, 3 runs (6 atoms): from 37 s (1,700 k-points) to 58 s (1,920 k-points) on 4 vCPUs (AMD EPYC), summing to 2.3 min.", "Together these used 5.7 vCPU-hours.", "These runs were for 7 cuts of its faces together."]}}